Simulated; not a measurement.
{"material": "amorphous Ge₂₄Te₄₄Se₃₂", "nominal_atomic_percent": {"Ge": 24.0, "Se": 32.0, "Te": 44.0}, "how_its_cells_were_made": "A learned potential (a NEP) cooled 6 melts of about 100 atoms (starting temperature 1200 K) at 0.7 K/ps, under 0.3 GPa, and another, PET-MAD, annealed them. VASP, in r²SCAN+rVV10 without spin, then relaxed each glass's atoms and volume at 0 K. The melts were cooled under a load, which was chosen to bring six trial glasses near their measured densities. So fast a quench leaves more disorder than a real glass has, and the composition may really crystallise or unmix.", "cell": "Number 6 of 6. One cell's values scatter about the glass's.", "atoms_in_the_cell": {"Ge": 24, "Se": 32, "Te": 44}, "structure": {"method": "A learned potential's quench, last relaxed in r²SCAN+rVV10 by our DFT code.", "cubic_cell_side_angstrom": 15.095, "positions_angstrom": {"Ge": [[10.75, 10.31, 14.98], [1.31, 11.05, 3.39], [0.07, 7.66, 3.52], [2.14, 14.71, 11.98], [11.73, 0.73, 6.54], [1.74, 1.36, 0.09], [3.37, 11.46, 11.54], [13.92, 3.32, 4.9], [10.49, 2.08, 0.75], [5.37, 9.46, 13.62], [2.15, 13.53, 5.66], [3.75, 13.61, 8.69], [10.68, 11.33, 9.54], [7.64, 8.21, 1.06], [11.97, 10.38, 12.81], [10.27, 5.35, 0.5], [4.63, 4.13, 4.57], [13.79, 6.78, 6.03], [1.22, 3.16, 12.02], [13.07, 7.82, 0.56], [2.98, 5.86, 10.44], [8.69, 11.49, 7.15], [1.88, 1.85, 3.78], [0.98, 13.79, 2.02]], "Se": [[3.12, 2.56, 5.66], [2.37, 6.8, 8.31], [0.91, 6.3, 5.28], [1.23, 11.33, 5.74], [1.77, 14.51, 7.76], [11.78, 9.38, 1.82], [4.03, 15.07, 10.56], [0.63, 14.9, 4.35], [3.26, 15.02, 14.02], [14.18, 6.22, 1.9], [11.72, 6.62, 14.1], [8.75, 12.69, 9.21], [12.43, 12.7, 12.51], [10.65, 10.13, 7.47], [13.55, 7.02, 8.36], [12.34, 5.08, 5.21], [1.9, 3.55, 14.28], [14.48, 11.97, 2.39], [0.3, 3.41, 3.0], [10.4, 9.65, 11.16], [1.82, 8.9, 2.56], [11.64, 3.88, 1.8], [3.06, 9.53, 12.91], [3.01, 12.39, 2.43], [8.83, 9.09, 14.3], [5.22, 6.59, 10.39], [13.5, 8.81, 4.77], [3.29, 1.36, 1.96], [14.83, 9.02, 14.56], [0.29, 1.02, 11.53], [1.25, 12.55, 11.87], [2.99, 3.47, 10.42]], "Te": [[11.42, 3.56, 11.86], [7.15, 14.54, 1.89], [8.62, 3.42, 14.6], [0.53, 8.46, 8.7], [9.02, 12.9, 4.96], [3.76, 5.53, 2.61], [8.42, 6.36, 12.15], [13.97, 8.9, 12.17], [12.91, 12.6, 9.97], [12.1, 1.05, 14.01], [10.36, 12.75, 0.62], [8.25, 8.7, 5.05], [12.79, 13.43, 6.77], [5.78, 14.33, 7.27], [14.55, 4.99, 11.65], [14.43, 0.23, 0.36], [4.61, 13.44, 4.84], [5.85, 7.06, 14.56], [9.16, 3.16, 8.29], [6.49, 2.73, 3.47], [6.03, 11.5, 0.09], [12.76, 2.38, 8.29], [5.9, 4.21, 1.18], [6.59, 10.02, 6.81], [9.12, 0.82, 6.79], [11.7, 12.49, 4.43], [6.67, 9.98, 11.43], [5.54, 5.32, 6.73], [6.51, 4.56, 11.34], [8.16, 4.75, 5.99], [9.26, 13.74, 13.33], [9.01, 6.53, 2.48], [9.41, 7.08, 6.97], [6.26, 9.95, 2.41], [7.55, 0.92, 11.26], [10.49, 5.73, 10.38], [5.79, 12.49, 12.05], [7.22, 0.33, 14.32], [9.55, 0.66, 2.75], [10.16, 1.36, 10.57], [12.51, 1.29, 4.12], [1.54, 6.68, 12.43], [3.53, 11.0, 8.98], [0.11, 2.71, 7.08]]}}, "density": {"method": "The volume that VASP's r²SCAN+rVV10 gave after the learned potential's quench.", "known_error": "It was about 4% under the measured density in 32 chalcogenide glasses and films.", "g_per_cm3": 4.77}, "thermal_conductivity": {"method": "Calculated by the harmonic theory of Allen and Feldman, in r²SCAN+rVV10 without spin, by our plane-wave PAW DFT code. That relaxed the cell's atoms again at its volume, to 0.003 eV/Å, and found its force constants by perturbation theory, at 300 eV and Γ. They were interpolated to 4×4×4 wavevectors, with the long-ranged forces of the Born charges. A mode's diffusivity sums its couplings to the others by the heat flux, and we gave that sum's delta function a Gaussian's standard deviation of 0.32 meV, which is four spacings of the lower half of the modes. The modes have Bose–Einstein statistics, and the structure is frozen at every temperature. Anharmonicity, the long free paths of sound waves, any electrons' heat and a film's interfaces are left out.", "known_error": "It usually reads low, and it failed its check on changes. For about 35 chalcogenide glasses and films at room temperature, it gave a median of about 0.75 of the measured value, and 0.6 to 1.15 for eight in ten. Most bulk selenides read about 0.7, as did Ge₂Sb₂Te₅, the best-measured film, while one laboratory's films and two Te-rich glasses mostly read high. It followed the changes among bulk Ge–Ga–Se glasses, but among like tellurides it did worse than assuming none. Other temperatures are unchecked, and many such glasses soften or crystallise below 600 K.", "at_300_k_w_per_m_k": 0.116, "along_x_y_and_z_at_300_k_w_per_m_k": [0.0916, 0.134, 0.123], "by_temperature_w_per_m_k": {"100 K": 0.108, "150 K": 0.113, "200 K": 0.115, "250 K": 0.116, "300 K": 0.116, "400 K": 0.117, "500 K": 0.117, "600 K": 0.117}}, "dielectric_response": {"method": "Perturbation theory in r²SCAN+rVV10 by our DFT code, on one shifted k-point, with the ions' part from the harmonic modes at Γ. One soft mode can dominate that part in a cell.", "known_error": "These weren't checked against measurements, and defect levels in a quenched cell's gap can inflate them. In 99 chalcogenide cells the electronic constant was a median 6% above that of a method in VASP, and the static one 9%. In this cell, the program warned that the k-points may be too few for this response.", "electronic_dielectric_constant": 9.58, "static_dielectric_constant": 14.8, "mean_born_charges_e": {"Ge": 2.29, "Se": -1.47, "Te": -0.18}}, "run_times": ["r²SCAN+rVV10 relaxation, perturbation theory with a field and Allen–Feldman sums in our DFT code (100 atoms): 2,598 s on 16 vCPUs (AMD EPYC)."]}